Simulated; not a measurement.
{"formula": "LiGdF4", "space_group": "I4_1/a", "property": "relaxed structure and ground state", "method": {"name": "r²SCAN", "program": "dft", "in_general": "The crystal is relaxed with density functional theory in a plane-wave PAW code, using r²SCAN, a meta-GGA functional, with spin. DFT starts from a learned potential's guess (PET-MAD or PET-OMat) where that lies near the starting structure, and from the starting structure too where the guess goes far. A few collinear magnetic orders are tried wherever a moment survives, and the relaxation keeps the starting symmetry unless such an order lowers it. All this is at 0 K, for perfectly ordered crystals, without zero-point energy, spin–orbit coupling, a Hubbard U or long-range dispersion forces."}, "caution": "Some of these results are doubtful; see the notes after them.", "values": {"volume_Å3_per_atom": 12.38, "density_g_per_cm3": 5.37, "formation_energy_eV_per_atom": -3.995, "cohesive_energy_eV_per_atom": 5.51, "band_gap_eV": 6.58, "least_direct_gap_eV": 6.58, "magnetic_order": "antiferromagnetic", "net_spin_moment_μB_per_formula_unit": 0.0, "largest_atomic_spin_moment_μB": 6.87}, "structure": {"origin_choice": 2, "cell": {"a": 5.208, "c": 10.959}, "sites": [["Li", "4a", 0, 0.25, 0.125], ["Gd", "4b", 0, 0.25, 0.625], ["F", "16f", 0.1603, 0.0284, 0.7946]], "relaxed_in": "r²SCAN", "starting_structure": "a calculated one, made by putting other elements into a structure from the Materials Project or the Crystallography Open Database and relaxing it with the learned potential PET-OMat", "before_relaxation": {"space_group": "I4_1/a", "origin_choice": 2, "cell": {"a": 5.285, "c": 11.048}, "sites": [["Li", "4a", 0, 0.25, 0.125], ["Gd", "4b", 0, 0.25, 0.625], ["F", "16f", 0.1624, 0.0298, 0.7948]]}}, "notes_on_the_results": {"notes": ["Relaxed LiGdF₄: space group I4_1/a, 12 atoms in the primitive cell, 12.38 Å³ per atom, 5.37 g/cm³", "Neighbours: Li has 4 F at 1.89 Å [LiF₄ tetrahedron, angles 103 to 124°]. Gd has 8 F (4 at 2.29 and 4 at 2.34 Å) [GdF₈ triangular dodecahedron]. F has 1 Li at 1.89 Å and 2 Gd at 2.29 and 2.34 Å. The shortest Li–Gd distance is 3.68 Å, Li–Li 3.78 Å and Gd–Gd 3.78 Å.", "Formation energy: −3.995 eV per atom, from bcc Li (space group Im-3m), ferromagnetic hcp Gd (space group P6_3/mmc) and F₂ molecules.", "Magnetism: undecided, since the lowest states are too close to rank with confidence. One has a net moment of 7.0 μB per formula unit, and the results here are for another, which is antiferromagnetic, with no net moment. Spins are opposed in all of the Gd–Gd pairs at 3.78 Å and in none at 5.21 Å. The spins form alternating (001) layers, 2.7 Å apart. The moments within atomic spheres, whose radii are about 0.4 of each atom's shortest bond and so grow with it, are Gd ±6.87 μB.", "This is the lowest state found from six collinear starts. On the structure relaxed from parallel spins, rougher runs with fewer k-points give the states these energies in meV per Gd, by the share of Gd–Gd pairs that are opposed: this order (all at 3.78 Å and none at 5.21 Å), −0.4; 3/4 at 3.78 Å and half at 5.21 Å, −0.3; half at 3.78 Å and none at 5.21 Å, −0.2; half at 3.78 Å and all at 5.21 Å, −0.2; parallel, 0. With the full k-points, and relaxed only where that promised a gain, this state lies 0.4 meV per Gd below parallel spins. Relaxing this order promised next to no gain, so its structure is the one to which the parallel start relaxed. The gap depends on the order: in r²SCAN and on the same k-points, the other state, with a net moment of 7.0 μB per formula unit, has a gap that is 0.08 eV narrower. The list leaves out further states, from −0.1 up.", "Band gap (r²SCAN): 6.58 eV, direct, at a point near k = (0.23, 0.29, 1). The conduction bands are as low at a point near k = (0.29, 0.29, 0), to within 0.01 eV. Here k is in the reciprocal axes of the conventional cell."]}, "run_times": {"this_calculation": ["r²SCAN single point, 7 runs (spin-polarised): from 9 s (12 atoms, 36 k-points, light settings) to 34 s (12 atoms, 245 k-points) on 4 vCPUs (Intel Xeon), summing to 2.0 min.", "r²SCAN single point, 3 runs (24 atoms, 32 k-points, spin-polarised, light settings): 5 to 9 s each on 16 vCPUs (AMD EPYC), summing to 21 s.", "r²SCAN relaxation (12 atoms, 75 k-points, spin-polarised, 5 steps): 8 s on 16 vCPUs (AMD EPYC).", "r²SCAN single point with band energies, 2 runs (12 atoms, 245 k-points, spin-polarised): 10 s (bands at 36 k-points) and 19 s (bands at 82 k-points) on 16 vCPUs (AMD EPYC).", "Together these used 23 vCPU-minutes."]}}